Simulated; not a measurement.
{"material": "amorphous SiO₂/largely crystalline HfO₂ with an oxide layer of Sm", "family": "dipole layers between amorphous silica and largely crystalline hafnia", "design": {"dopant": "Sm", "codopant": null, "share": 50}, "added_cations_1e14_per_cm2": {"Sm": 7.26}, "method": "Learned potentials made this structure. NEP89 quenched the two films, and PET-MAD relaxed them, and then, with every mass set to 25 u, melted the middle of the stack at 5000 K, held it at 3200 K for 4.5 ps, cooled it to 1400 K in 9 ps and then to 100 K, and relaxed it. r²SCAN in our DFT code at 500 eV (PAW, Γ point, dipole correction) then relaxed it for up to 12 steps, towards 0.12 eV/Å. Atoms tagged 0 stayed where the potentials put them, and those tagged 2 moved as one body. The undoped stacks' and crystalline oxides' values were calculated beforehand in our DFT code, with the same PAW files. A threshold shift is the vacuum step of a blank, which is the same stack with a layer of HfO₂, less this stack's. The learned potential is poor for open 4f shells, so it melted Y in place of Sm, and only the DFT relaxation tells the two apart. There Sm is trivalent, with its 4f electrons held in the core, so their levels are left out of the gap.", "check_against_measurements": "This method missed its check: for six elements, differences between mean shifts were 0.32 V off, where 0.25 was allowed and predicting no change gives 0.44. That supports a large change's direction, and not its size. The other quantities are unchecked. No measured shift was compared for Sm.", "limits": "There is no silicon channel, gate metal or fixed charge, and the layer was put at the interface by hand. The potentials have no explicit long-range electrostatics. PET-MAD's energies favour large dipoles more than r²SCAN's do, so it probably exaggerates differences between layers. The slab's free faces can set its gap. The melt's height is fixed by an assumed volume for each oxide, which the added thickness mostly repeats.", "note": "This is one small glass. Its step scatters from glass to glass by 0.6 to 1.2 V, depending on the layer, so only the mean of many is a prediction. A state's shares are as our DFT code divides it among the atoms, and another division would give other shares.", "caution": "Some of these results are doubtful; see the notes after them.", "zero_of_the_shifts": "The blank only adds HfO₂ to HfO₂, which should shift nothing, yet its vacuum step lies 0.26 ± 0.05 V from that of the stack with no layer, for an unknown cause. So the zero of these shifts is unsure by about that much, and those from the blank were mostly more negative than the measured ones.", "threshold_shift_of_all_cells_V": {"mean": -0.612, "standard_error": 0.08, "cells": 127, "mean_from_the_stack_with_no_layer": -0.344}, "r2SCAN": {"vacuum_step_hafnia_less_silica_eV": 0.479, "slab_gap_eV": 1.736, "highest_filled_state_shares": {"Si": 0.0, "O": 0.94, "Hf": 0.06, "Sm": 0.01}, "lowest_empty_state_shares": {"Si": 0.55, "O": 0.45, "Hf": 0.0, "Sm": 0.0}, "threshold_shift_V": -2.007, "largest_force_left_eV_per_angstrom": 0.11, "dopants": {"Sm": {"effective_coordination_number": 5.6, "oxygen_bond_angstrom": 2.352, "share_of_its_oxygens_on_Si": 0.47, "share_of_its_oxygens_on_Hf": 0.71}}, "Si_O_Si_bridges": 39, "oxygens_on_one_Si": 17, "O_O_bonds": 0}, "structure_from_the_learned_potentials": {"cell_angstrom": [10.5, 10.5, 29.0], "elements": "Si O O O O O O O O O Si O Si O O Si Si Si O O O O Si O O O O O Si O O Si O O O Si Si O O O O O O O O Si O Si O O Si Si Si O Si Si Si Si O O Si O O Si O O O Si O O Si O O O Hf Hf Hf O O Hf Hf O O O O Hf O O O Hf O O Hf O O O Hf O O Hf Hf Hf O Hf O O O O Hf O Hf O O O Hf Hf O O O O Hf O Hf O Hf O O O O Hf O O O O O O O Hf O O O O Hf Hf O O O O O O Sm O Sm O Sm Sm O Sm Sm O Sm O O Sm", "tags": "10111111100010110000100100100100111111000100100010111111100011001100011121121111111122221112121212122121122122222111212221212212122211211121122211111111111111111111", "positions_angstrom": [[7.777, 4.977, 12.977], [1.604, 3.578, 8.415], [10.427, 2.881, 10.418], [0.476, 5.328, 10.226], [0.776, 5.421, 12.863], [8.801, 0.914, 9.979], [7.203, 3.837, 13.974], [8.961, 4.658, 11.905], [5.148, 9.153, 10.129], [5.848, 6.997, 8.778], [1.526, 3.075, 6.882], [8.261, 9.441, 5.151], [0.862, 1.489, 15.541], [1.726, 1.472, 6.817], [9.703, 7.227, 11.649], [10.244, 5.637, 11.665], [8.939, 3.014, 5.797], [4.393, 4.19, 6.824], [9.164, 0.213, 7.274], [5.529, 4.785, 5.766], [5.973, 0.342, 11.849], [5.599, 0.946, 5.98], [9.341, 0.075, 5.656], [3.016, 9.554, 15.199], [7.541, 5.536, 7.335], [2.897, 3.779, 6.219], [4.663, 2.588, 13.082], [0.413, 10.182, 5.395], [8.28, 0.438, 8.595], [4.431, 6.233, 10.77], [4.138, 5.215, 8.057], [7.196, 8.347, 5.783], [7.464, 8.541, 14.989], [7.782, 9.065, 10.7], [0.707, 0.752, 9.281], [10.364, 1.294, 10.563], [1.096, 9.707, 9.182], [6.876, 3.684, 17.938], [1.435, 9.415, 7.635], [3.192, 10.084, 5.746], [8.231, 4.339, 5.094], [2.952, 4.542, 14.144], [5.116, 2.912, 7.52], [6.744, 0.899, 8.309], [8.477, 6.897, 9.434], [7.1, 5.345, 5.776], [7.702, 2.66, 6.821], [7.386, 6.855, 8.279], [3.464, 7.635, 8.704], [7.171, 6.848, 5.096], [1.182, 3.856, 9.973], [4.411, 6.393, 9.135], [4.771, 0.988, 12.847], [0.041, 2.743, 14.937], [3.882, 9.139, 9.167], [9.069, 8.039, 10.418], [6.236, 9.362, 11.271], [1.708, 10.411, 6.378], [7.702, 8.119, 7.313], [9.097, 1.572, 5.005], [6.49, 2.292, 17.199], [6.629, 5.63, 12.015], [4.488, 10.1, 7.975], [6.295, 1.896, 7.118], [10.277, 8.864, 9.678], [5.16, 0.234, 14.23], [5.653, 8.899, 5.801], [4.717, 10.113, 6.366], [10.487, 3.394, 6.308], [2.398, 3.582, 10.943], [5.313, 6.558, 12.129], [4.738, 6.343, 13.623], [4.691, 6.018, 23.994], [3.662, 5.948, 19.587], [9.197, 7.468, 15.167], [6.13, 9.521, 22.468], [10.19, 1.978, 18.698], [9.926, 3.686, 17.749], [2.458, 6.886, 15.865], [7.445, 1.001, 19.95], [3.444, 6.124, 17.429], [3.766, 8.03, 18.123], [6.296, 2.614, 20.422], [1.216, 7.409, 18.245], [2.249, 6.02, 23.943], [0.879, 2.52, 22.462], [9.941, 9.52, 23.994], [5.015, 0.771, 22.176], [1.114, 5.892, 20.328], [2.186, 6.441, 13.911], [1.996, 4.656, 18.025], [10.264, 7.77, 22.18], [3.954, 0.669, 15.985], [5.016, 7.769, 22.181], [5.168, 2.414, 16.256], [10.265, 4.271, 22.178], [2.418, 7.877, 19.854], [2.249, 2.521, 23.936], [6.861, 8.461, 18.091], [8.795, 4.269, 23.571], [6.132, 2.52, 22.473], [7.458, 4.262, 19.808], [9.941, 6.02, 23.994], [5.134, 9.476, 18.539], [1.25, 9.555, 20.245], [5.015, 4.269, 22.18], [2.291, 0.768, 21.981], [2.781, 7.914, 12.808], [0.88, 6.021, 22.468], [2.249, 9.524, 23.941], [3.543, 4.268, 23.568], [7.5, 2.523, 23.95], [7.543, 4.266, 21.987], [0.771, 1.195, 17.156], [2.66, 4.288, 19.924], [0.112, 5.619, 18.265], [7.543, 0.775, 21.987], [1.07, 2.271, 20.13], [7.542, 7.77, 21.986], [4.69, 9.519, 23.992], [3.543, 0.768, 23.566], [0.285, 0.615, 11.917], [6.129, 6.019, 22.47], [8.461, 5.925, 14.097], [3.544, 7.768, 23.57], [7.5, 9.523, 23.941], [6.495, 9.658, 20.308], [2.293, 4.272, 21.982], [3.426, 0.342, 17.946], [8.794, 7.769, 23.57], [9.943, 2.519, 23.991], [10.264, 0.769, 22.176], [6.46, 5.961, 20.34], [8.77, 2.643, 20.003], [4.69, 2.517, 23.995], [3.593, 2.533, 19.866], [8.918, 0.359, 18.729], [2.71, 0.753, 19.882], [7.5, 6.021, 23.943], [8.911, 5.744, 19.343], [3.81, 9.538, 20.169], [2.292, 7.77, 21.986], [0.88, 9.52, 22.466], [8.795, 0.77, 23.571], [0.492, 0.057, 14.891], [4.943, 5.51, 16.447], [6.26, 0.986, 18.235], [2.444, 1.799, 15.143], [7.817, 1.871, 16.346], [9.593, 8.734, 16.681], [1.295, 8.847, 16.433], [5.873, 8.148, 12.315], [5.234, 8.508, 14.674], [5.408, 9.766, 16.5], [2.358, 2.882, 12.967], [5.029, 4.196, 14.698], [9.705, 5.956, 16.467], [8.916, 3.87, 15.703], [7.776, 7.604, 19.788], [3.23, 0.642, 12.45], [1.67, 9.727, 13.172], [0.515, 7.868, 14.406], [2.518, 9.577, 9.953], [7.824, 9.983, 16.717]]}, "structure_after_r2SCAN": {"cell_angstrom": [10.5, 10.5, 29.0], "elements": "Si O O O O O O O O O Si O Si O O Si Si Si O O O O Si O O O O O Si O O Si O O O Si Si O O O O O O O O Si O Si O O Si Si Si O Si Si Si Si O O Si O O Si O O O Si O O Si O O O Hf Hf Hf O O Hf Hf O O O O Hf O O O Hf O O Hf O O O Hf O O Hf Hf Hf O Hf O O O O Hf O Hf O O O Hf Hf O O O O Hf O Hf O Hf O O O O Hf O O O O O O O Hf O O O O Hf Hf O O O O O O Sm O Sm O Sm Sm O Sm Sm O Sm O O Sm", "tags": "10111111100010110000100100100100111111000100100010111111100011001100011121121111111122221112121212122121122122222111212221212212122211211121122211111111111111111111", "positions_angstrom": [[7.881, 4.903, 12.95], [1.604, 3.578, 8.415], [10.373, 2.889, 10.306], [0.552, 5.326, 10.22], [0.858, 5.33, 12.854], [8.805, 0.864, 9.992], [7.296, 3.716, 13.862], [9.05, 4.616, 11.856], [5.204, 9.166, 10.131], [5.848, 6.997, 8.778], [1.526, 3.075, 6.882], [8.261, 9.441, 5.151], [0.971, 1.327, 15.555], [1.726, 1.472, 6.817], [9.778, 7.185, 11.65], [10.331, 5.599, 11.668], [8.939, 3.014, 5.797], [4.393, 4.19, 6.824], [9.164, 0.213, 7.274], [5.529, 4.785, 5.766], [6.085, 0.271, 11.894], [5.599, 0.946, 5.98], [9.341, 0.075, 5.656], [3.154, 9.466, 15.17], [7.541, 5.536, 7.335], [2.897, 3.779, 6.219], [4.706, 2.476, 13.081], [0.413, 10.182, 5.395], [8.28, 0.438, 8.595], [4.505, 6.119, 10.76], [4.138, 5.215, 8.057], [7.196, 8.347, 5.783], [7.607, 8.342, 15.0], [7.821, 8.981, 10.736], [0.691, 0.734, 9.26], [10.37, 1.311, 10.544], [1.112, 9.698, 9.189], [7.032, 3.582, 17.974], [1.435, 9.415, 7.635], [3.192, 10.084, 5.746], [8.231, 4.339, 5.094], [2.964, 4.412, 14.244], [5.116, 2.912, 7.52], [6.744, 0.899, 8.309], [8.508, 6.874, 9.409], [7.1, 5.345, 5.776], [7.702, 2.66, 6.821], [7.386, 6.855, 8.279], [3.486, 7.634, 8.766], [7.171, 6.848, 5.096], [1.186, 3.828, 9.968], [4.425, 6.371, 9.153], [4.871, 0.881, 12.896], [0.224, 2.589, 14.862], [3.918, 9.147, 9.202], [9.111, 7.982, 10.427], [6.28, 9.294, 11.309], [1.708, 10.411, 6.378], [7.702, 8.119, 7.313], [9.097, 1.572, 5.005], [6.615, 2.192, 17.262], [6.769, 5.639, 11.995], [4.488, 10.1, 7.975], [6.295, 1.896, 7.118], [10.318, 8.829, 9.697], [5.291, 0.151, 14.282], [5.653, 8.899, 5.801], [4.717, 10.113, 6.366], [10.487, 3.394, 6.308], [2.382, 3.469, 10.923], [5.383, 6.464, 12.116], [4.801, 6.15, 13.577], [4.893, 5.883, 24.031], [3.865, 5.815, 19.629], [9.347, 7.305, 15.242], [6.332, 9.386, 22.504], [10.365, 1.821, 18.76], [10.178, 3.499, 17.754], [2.781, 6.867, 15.851], [7.617, 0.874, 19.992], [3.638, 6.028, 17.466], [3.936, 7.917, 18.179], [6.487, 2.487, 20.458], [1.451, 7.194, 18.277], [2.452, 5.885, 23.98], [1.082, 2.385, 22.499], [10.144, 9.384, 24.031], [5.217, 0.636, 22.213], [1.302, 5.707, 20.352], [2.277, 6.319, 13.96], [2.252, 4.504, 18.031], [10.466, 7.635, 22.216], [4.103, 0.551, 16.022], [5.218, 7.634, 22.218], [5.262, 2.308, 16.362], [10.468, 4.136, 22.215], [2.625, 7.737, 19.901], [2.452, 2.385, 23.972], [6.972, 8.318, 18.105], [8.998, 4.133, 23.608], [6.335, 2.384, 22.509], [7.637, 4.144, 19.858], [10.144, 5.884, 24.031], [5.311, 9.35, 18.599], [1.431, 9.4, 20.257], [5.217, 4.133, 22.217], [2.493, 0.632, 22.017], [2.887, 7.72, 12.781], [1.083, 5.886, 22.505], [2.452, 9.388, 23.978], [3.745, 4.132, 23.605], [7.702, 2.387, 23.987], [7.745, 4.13, 22.024], [0.842, 0.997, 17.153], [2.872, 4.149, 19.96], [0.334, 5.412, 18.296], [7.745, 0.64, 22.024], [1.27, 2.132, 20.152], [7.744, 7.634, 22.023], [4.892, 9.384, 24.028], [3.746, 0.633, 23.603], [0.374, 0.712, 11.906], [6.332, 5.883, 22.507], [8.609, 5.77, 14.116], [3.746, 7.633, 23.606], [7.702, 9.388, 23.978], [6.664, 9.544, 20.338], [2.495, 4.136, 22.019], [3.506, 0.185, 17.965], [8.997, 7.634, 23.607], [10.146, 2.383, 24.028], [10.466, 0.634, 22.213], [6.691, 5.848, 20.374], [8.955, 2.512, 20.018], [4.893, 2.382, 24.031], [3.8, 2.389, 19.904], [9.084, 0.208, 18.782], [2.901, 0.625, 19.927], [7.702, 5.886, 23.98], [9.127, 5.529, 19.344], [3.992, 9.412, 20.229], [2.495, 7.634, 22.022], [1.082, 9.385, 22.503], [8.998, 0.634, 23.608], [0.54, -0.081, 14.892], [5.173, 5.562, 16.449], [6.419, 0.878, 18.281], [2.559, 1.63, 15.212], [7.894, 1.784, 16.335], [9.726, 8.527, 16.78], [1.475, 8.798, 16.584], [5.864, 8.068, 12.309], [5.25, 8.25, 14.799], [5.533, 9.662, 16.561], [2.288, 2.735, 13.008], [5.128, 4.055, 14.731], [9.915, 5.796, 16.504], [9.052, 3.752, 15.687], [8.086, 7.523, 19.781], [3.362, 0.48, 12.449], [1.743, 9.581, 13.14], [0.659, 7.689, 14.479], [2.538, 9.597, 9.957], [7.965, 9.893, 16.679]]}, "notes_on_the_results": {"known_limit": "Where our DFT code holds a lanthanide's 4f shell in the core, it uses pslibrary's PAW files with an added f projector. That projector was set by agreement with VASP, so a repeat in VASP isn't wholly independent. "}, "run_times": ["melt and quench of 2 cells with the learned potential PET-MAD, 64 runs (164 atoms): 2,172 to 5,386 s each on 4 vCPUs (AMD EPYC, Intel Xeon).", "r²SCAN relaxation in our DFT code, 128 runs (164 atoms): 154 to 1,190 s each on 16 vCPUs (AMD EPYC, Intel Xeon).", "HSE06 single point in our DFT code, 4 runs (164 atoms): 457 to 624 s each on 16 vCPUs (AMD EPYC)."]}